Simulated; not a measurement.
{"formula": "Mn2Co2NiIrAl2", "space_group": "P-4m2", "property": "optical response and colour of a metal", "method": {"name": "r²SCAN", "program": "dft", "known_error": "In our tests on 21 metals, its reflectance near 633 nm missed the measured one by 4 percentage points in the median, but by 19 to 28 in copper, TiN and AuAl₂, and in an earlier test by 38 in VN."}, "notes": ["The spectrum is that of independent particles, without local fields or spin–orbit coupling. The free electrons' damping isn't calculated, but taken as 0.1 eV. The transitions between bands are smeared by 0.1 eV, and their lifetimes, which would smooth peaks and dips, are left out.", "A reflectance is a flat surface's at normal incidence, and the colour is that of its mirror reflection in daylight. They and ε are means over polarisations. The film is free-standing and has that mean ε, and the sunlight is AM1.5G. The sphere is far smaller than the wavelength, and a value for a range is a mean over photon energy.", "These are the figures of the magnetic order that is given, and can change much with that order. The plasma energy and colour can be far off if the moments are false.", "The lowest plasmon is taken as the first energy at which ε₁ rises through zero with an ε₂ under 2, or under 5 if that zero is sharp. The strongest peak of energy loss can lie far higher. Over 8 eV ε₁ often grazes zero, so the plasmon can be many eV wide, and another zero could have counted. Its energy hasn't been tested against measurement.", "The remaining notes are on the crystal's structure and ground state.", "r²SCAN puts the magnetic metals Cr, Fe and Co too low in energy beside many of their compounds, so one that has been made can seem unstable, most of all where that element is among its competing phases.", "r²SCAN can give a metal moments that are too large, or that the real one lacks, and can choose the wrong order."], "structure": {"cell": {"a": 4.111, "c": 5.798}, "sites": [["Mn", "2g", 0, 0.5, 0.2415], ["Co", "1a", 0, 0, 0], ["Co", "1c", 0.5, 0.5, 0.5], ["Ni", "1b", 0.5, 0.5, 0], ["Ir", "1d", 0, 0, 0.5], ["Al", "2g", 0, 0.5, 0.7551]], "relaxed_in": "r²SCAN", "starting_structure": "a calculated one from the Open Quantum Materials Database"}, "values": {"unscreened_plasma_energy_of_free_electrons_eV": 3.45, "least_unscreened_plasma_energy_over_polarisations_eV": 3.18, "polarisation_of_plasmon_and_onset": "across c", "lowest_plasmon_eV": 18.2, "interband_onset_eV": null, "reflectance_percent": {"450 nm": 47, "550 nm": 50, "633 nm": 47, "650 nm": 47}, "permittivity_at_633_nm": {"ε1": 12, "ε2": 19}, "interband_ε2": {"0.5 eV": 31, "0.75 eV": 26, "1 eV": 21, "1.25 eV": 18, "1.5 eV": 16, "2 eV": 19, "3 eV": 18, "5 eV": 7.9}, "colour_CIELAB": {"L*": 76, "a*": -2, "b*": 2, "C*": 3}, "sunlight_absorbed_by_an_opaque_piece_percent": 50, "daylight_through_a_10_nm_film_percent": 22, "width_of_hyperbolic_range_eV": 0.0, "absorption_of_a_small_sphere_in_water_um2_per_um3": {"400 to 700 nm": 11, "700 to 1350 nm": 5.7}, "mean_interband_ε2_from_800_to_2500_nm": 22}, "ground_state": {"method": "r²SCAN", "program": "dft", "energy_above_hull_meV_per_atom": 17, "magnetic_order": "ferromagnetic"}, "notes_on_the_results": {"notes": ["The free electrons' plasma energy is 3.45 eV (3.6 across c and 3.2 along c). The plasmon is given for light polarised across c, where the crystal conducts best. That polarisation's ε₁ first rises through zero at 0.84 eV, but with an ε₂ of 25 that is too damped to count as a plasmon. The lowest zero that is sharp, or has little loss, is the plasmon at 18.20 eV.", "Up to 8 eV, the mean ε₂ of the transitions between bands has a local peak of 21 at 2.2 eV. For light polarised across c, the ε₂ of the transitions between bands is already over 1 at 0.3 eV, the lowest energy that is looked at, so no onset is given. A clear window, in which it stays under 1 just above the plasmon, is looked for only where the plasmon lies under 5 eV.", "The absorption of a small sphere of it in water has no strong, clear peak between 0.5 and 5 eV, but rises to 62 μm² per μm³ by 5 eV. The sphere's plasmon needs ε₁ near −3.5 and a small ε₂.", "From 5.56 eV to 5.77 eV, ε₁ is negative for one polarisation and positive for another, and that is the widest of several such stretches. But to count as hyperbolic it has to be larger in size than ε₂ in both, and no such range is 0.05 eV wide. Within that stretch it comes nearest at 5.66 eV, where ε is 0.28 + 6.7i across c and −0.30 + 6.9i along c."]}, "run_times": {"this_property": ["r²SCAN single point with independent-particle optics (8 atoms, 864 k-points, 123 bands, k·p interpolation between the k-points, spin-polarised): 3.0 min on 4 vCPUs (AMD EPYC)."]}}